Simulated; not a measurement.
{"formula": "Sr2Zn4Ga3Ge", "space_group": "P-4m2", "property": "optical response and colour of a metal", "method": {"name": "r²SCAN", "program": "dft", "known_error": "In our tests on 21 metals, its reflectance near 633 nm missed the measured one by 4 percentage points in the median, but by 19 to 28 in copper, TiN and AuAl₂, and in an earlier test by 38 in VN."}, "notes": ["The spectrum is that of independent particles, without local fields or spin–orbit coupling. The free electrons' damping isn't calculated, but taken as 0.1 eV. The transitions between bands are smeared by 0.1 eV, and their lifetimes, which would smooth peaks and dips, are left out.", "A reflectance is a flat surface's at normal incidence, and the colour is that of its mirror reflection in daylight. They and ε are means over polarisations. The film is free-standing and has that mean ε, and the sunlight is AM1.5G. The sphere is far smaller than the wavelength, and a value for a range is a mean over photon energy. The dip is the lowest clear local minimum from 390 to 750 nm, and its place is only rough.", "The lowest plasmon is taken as the first energy at which ε₁ rises through zero with an ε₂ under 2, or under 5 if that zero is sharp. The strongest peak of energy loss can lie far higher. Over 8 eV ε₁ often grazes zero, so the plasmon can be many eV wide, and another zero could have counted. Its energy hasn't been tested against measurement."], "values": {"unscreened_plasma_energy_of_free_electrons_eV": 5.45, "least_unscreened_plasma_energy_over_polarisations_eV": 4.1, "polarisation_of_plasmon_and_onset": "across c", "lowest_plasmon_eV": 12.45, "interband_onset_eV": null, "reflectance_percent": {"450 nm": 52, "550 nm": 54, "633 nm": 49, "650 nm": 50}, "permittivity_at_633_nm": {"ε1": -1.3, "ε2": 13}, "dip_in_reflectance": {"wavelength_nm": 610, "reflectance_percent": 47}, "interband_ε2": {"0.5 eV": 64, "0.75 eV": 36, "1 eV": 22, "1.25 eV": 17, "1.5 eV": 19, "2 eV": 13, "3 eV": 15, "5 eV": 5.5}, "plasmonic_quality_−ε1/ε2_at_633_nm": 0.1, "colour_CIELAB": {"L*": 77, "a*": -5, "b*": 0, "C*": 5}, "sunlight_absorbed_by_an_opaque_piece_percent": 36, "daylight_through_a_10_nm_film_percent": 27, "width_of_hyperbolic_range_eV": 0.0, "absorption_of_a_small_sphere_in_water_um2_per_um3": {"400 to 700 nm": 17, "700 to 1350 nm": 6.6}, "mean_interband_ε2_from_800_to_2500_nm": 28}, "structure": {"cell": {"a": 4.336, "c": 10.754}, "sites": [["Sr", "2g", 0, 0.5, 0.2493], ["Zn", "1a", 0, 0, 0], ["Zn", "1b", 0.5, 0.5, 0], ["Zn", "2g", 0, 0.5, 0.6348], ["Ga", "1c", 0.5, 0.5, 0.5], ["Ga", "2g", 0, 0.5, 0.8696], ["Ge", "1d", 0, 0, 0.5]], "relaxed_in": "r²SCAN", "starting_structure": "a calculated one from the Alexandria database"}, "ground_state": {"method": "r²SCAN", "program": "dft", "energy_above_hull_meV_per_atom": 50, "magnetic_order": "none"}, "notes_on_the_results": {"notes": ["The free electrons' plasma energy is 5.45 eV (6.0 across c and 4.1 along c). The plasmon is given for light polarised across c, where the crystal conducts best. With the transitions between bands, the lowest plasmon lies at 12.45 eV, where that polarisation's ε₁ rises through zero and ε₂, with the free electrons' part, is 0.44.", "Up to 8 eV, the mean ε₂ of the transitions between bands has a local peak of 18 at 2.3 eV. For light polarised across c, the ε₂ of the transitions between bands is already over 1 at 0.3 eV, the lowest energy that is looked at, so no onset is given. A clear window, in which it stays under 1 just above the plasmon, is looked for only where the plasmon lies under 5 eV.", "At 633 nm, by axis, ε is −3.9 + 14i across c and 4.0 + 10i along c. Depending on the polarisation, it reflects 54% across c and 38% along c, a contrast of 16 points.", "Between 0.5 and 5 eV, a small sphere of it in water absorbs with its most prominent peak at 1.96 eV, where its cross-section for each volume is 15 μm² per μm³ and ε is −3.9 + 14i for the polarisation that absorbs most. By 5 eV that cross-section has risen further, to 90. The sphere's plasmon needs ε₁ near −3.5 and a small ε₂.", "From 1.77 eV to 3.17 eV, ε₁ is negative for one polarisation and positive for another. But to count as hyperbolic it has to be larger in size than ε₂ in both, and no such range is 0.05 eV wide. Within that stretch it comes nearest at 1.92 eV, where ε is −5.0 + 14i across c and 3.4 + 9.8i along c."]}, "run_times": {"this_property": ["r²SCAN single point with independent-particle optics (10 atoms, 294 k-points, 147-point k-mesh for the optics, 131 bands, k·p interpolation between the k-points): 86 s on 4 vCPUs (AMD EPYC)."]}}